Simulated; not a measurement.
{"formula": "KNaBeBr4", "space_group": "P2_1/m", "property": "effective masses", "method": {"name": "r²SCAN+rVV10 without spin–orbit coupling or phonons, as the bare bands' conductivity masses, averaged over each edge's carriers at 300 K", "program": "The DFT code and BoltzTraP2 26.3.1", "known_error": "In our tests against HSE06 with spin–orbit coupling, r²SCAN's mean masses were 8% off for the electrons of 12 semiconductors and 13% off for the holes of nine, which were mostly too light."}, "notes": ["A carrier's mass is the harmonic mean over directions.", "The distance to the next band is the least at one k-point, among the states within 0.1 eV of the edge.", "The remaining notes are on the crystal's structure and ground state.", "The gap of a halide in r²SCAN+rVV10 is typically 25 to 35% too narrow, by our tests."], "structure": {"cell": {"a": 6.712, "b": 7.104, "c": 8.586, "beta": 108.2}, "sites": [["K", "2e", 0.2351, 0.25, 0.4333], ["Na", "2e", 0.2738, 0.25, 0.9474], ["Be", "2e", 0.7139, 0.25, 0.8135], ["Br", "2e", 0.9013, 0.25, 0.6439], ["Br", "2e", 0.9117, 0.25, 0.0673], ["Br", "4f", 0.4958, 0.5052, 0.2346]], "relaxed_in": "r²SCAN+rVV10", "starting_structure": "a calculated one from the Alexandria database"}, "values": {"electron_mass_mₑ": 0.35, "electron_masses_by_direction_mₑ": {"at 17° from c": 0.33, "at 17° from the normal to the bc plane": 0.35, "along b": 0.37}, "electron_density_of_states_mass_mₑ": 0.35, "effective_density_of_conduction_states_at_300_K_per_cm3": 5.1e+18, "conduction_bottom_at": "Γ", "distance_to_the_next_conduction_band_eV": 1.16, "hole_mass_mₑ": 2.1, "hole_masses_by_direction_mₑ": {"along b": 0.84, "at 10° from [101]": 6.0, "at 5° from [10−1]": 13}, "hole_density_of_states_mass_mₑ": 2.7, "effective_density_of_valence_states_at_300_K_per_cm3": 1.1e+20, "valence_top_at": "Γ", "distance_to_the_next_valence_band_eV": 0.15}, "ground_state": {"method": "r²SCAN+rVV10", "program": "dft", "energy_above_hull_meV_per_atom": 3, "magnetic_order": "none"}, "run_times": {"this_property": ["r²SCAN+rVV10 single point with band energies, 5 runs (14 atoms, 24 k-points): from 10 s (bands at 48 k-points) to 18 s (bands at 258 k-points) on 16 vCPUs (Intel Xeon), summing to 75 s.", "r²SCAN+rVV10 single point with band energies (14 atoms, 24 k-points, bands at 5 k-points): 10 s on 4 vCPUs (Intel Xeon).", "BoltzTraP2, band interpolation and Boltzmann transport (14 atoms, 6 bands, 486 irreducible k-points): 23 s on 4 vCPUs (AMD EPYC).", "Together these used 22 vCPU-minutes."]}}